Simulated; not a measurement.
{"title": "C in place of Sb, by its depth in InSb(110)", "sort": "surface segregation", "process": "epitaxy on InSb from the vapour, or its doping, pretreatment or contamination", "equation": "C (deep) + Sb (shallow) → C (shallow) + Sb (deep)", "surface": "InSb(110): unreconstructed, and the face of cleavage rather than the usual one of growth. It is clean.", "series": [{"series": "surface segregation, as the crystal changes (dopant: C; its sublattice: anion sites; face: (110); cover: none)", "what_changes": "the crystal", "here": "InSb"}, {"series": "surface segregation, as the dopant changes (its sublattice: anion sites; crystal: InSb; face: (110); cover: none)", "what_changes": "the dopant", "here": "C"}], "method": {"slab": "The slab has 9 atomic layers, and was built at the bulk's r²SCAN+rVV10 lattice constants. Its lowest layer is held, as is the underside's ending of H. The top's reconstruction and cover were chosen, and weren't tested against others. The dopant was relaxed from the lattice's sites. No other form, such as an interstitial, was searched for. For this record DFT relaxed all but the 24 held atoms of the slab's 120 (In₅₄Sb₅₃CH₁₂), in a periodic cell of 13.83 by 13.04 Å at 90° (1.80 nm²) that is 32.5 Å high.", "dft": "Plane-wave PAW DFT in our DFT code, with a cutoff of 510 eV (around which the plane waves fade out), a 2×2 mesh of k-points shifted from Γ by 0.5 and 0.5 of a step, Gaussian smearing of 0.02 eV and a dipole correction. Structures were converged on r²SCAN+rVV10's own forces, to 0.03 eV/Å unless a doubt says otherwise, by our optimiser, in which a learned potential only chooses the next point. Each energy is then a single point with a search for lower electronic states, magnetic ones included. The values in HSE06-D3(BJ), rev-vdW-DF2 and RPBE are such single points on r²SCAN+rVV10's structures, and not those methods' own minima or saddles. RPBE has no dispersion term, so can put a state that dispersion binds, as it does a large adsorbed molecule, far too high.", "search": "Each slab was relaxed by DFT from the built lattice, with no search for rebuilt forms, so a lower form may exist.", "warnings": "The optimiser's points go through the program's interface for dynamics, which can warn of a trajectory's energy whenever the search jumps to an unrelated structure. A real change of electronic state at a given structure shows against its single point, and is then listed as a doubt."}, "known_errors": ["This sort of step missed our check against measurements. Against 6 measured segregation enthalpies on Si(001) and Ge(001), r²SCAN+rVV10 was off by 0.29 eV on average (53% of their mean size), and too low in 4. On the same structures the error was 0.30 eV (53%) in HSE06-D3(BJ), 0.26 eV (47%) in rev-vdW-DF2, 0.28 eV (51%) in RPBE. Of 9 differences over 0.3 eV between those cases, r²SCAN+rVV10 had the right sign in 8, and was off by 0.39 eV (72%) on average. The references are all one laboratory's, from growth that may not have reached equilibrium, and no compound was checked.", "On our structures, mostly of non-metals, VASP's single points repeated 133 of r²SCAN+rVV10's barriers to 0.008 eV on average (1% of their mean size), and 159 reaction energies to 0.012 eV (1%). A finer k-mesh moved such values by under 0.01 eV on average (under 1%), and by 0.17 eV at most.", "Segregation energies can depend more on the k-mesh than that average, where the dopant gives a carrier. A dopant can also give its carrier to the surface's own states, and its energy then needn't have levelled off by the deep reference's layer.", "Energies are electronic ones, extrapolated to no smearing, with no zero-point, thermal or entropy terms and no spin–orbit coupling. They hold for this slab and coverage, and the slab's size wasn't varied for this case."], "values": [{"quantity": "segregation energy to the top atomic layer", "definition": "The neutral slab's energy with the C atom there, less that with it in the sixth atomic layer, so it's negative where the shallower site is favoured. There is one C atom to 180 Å² of the face, so neither state is the dilute bulk's.", "eV": {"r²SCAN+rVV10": 0.22, "HSE06-D3(BJ)": -0.09, "rev-vdW-DF2": 0.54, "RPBE": 0.42}, "agreement": "The slab's 3 methods with dispersion disagree on the sign, and span 0.63 eV, or 286% of r²SCAN+rVV10's value. RPBE, without dispersion, has the same sign as r²SCAN+rVV10."}, {"quantity": "segregation energy to the second atomic layer", "definition": "As for the value before, at this site.", "eV": {"r²SCAN+rVV10": -0.14, "HSE06-D3(BJ)": -0.19, "rev-vdW-DF2": -0.07, "RPBE": -0.09}, "agreement": "The slab's 3 methods with dispersion agree on the sign, and span 0.12 eV, or 86% of r²SCAN+rVV10's value. RPBE, without dispersion, has the same sign as r²SCAN+rVV10."}, {"quantity": "segregation energy to the third atomic layer", "definition": "As for the value before, at this site.", "eV": {"r²SCAN+rVV10": 0.11, "HSE06-D3(BJ)": 0.08, "rev-vdW-DF2": 0.12, "RPBE": 0.14}, "agreement": "The slab's 3 methods with dispersion agree on the sign, and span 0.04 eV, or 36% of r²SCAN+rVV10's value. RPBE, without dispersion, has the same sign as r²SCAN+rVV10."}, {"quantity": "segregation energy to the fourth atomic layer", "definition": "As for the value before, at this site.", "eV": {"r²SCAN+rVV10": -0.04, "HSE06-D3(BJ)": -0.05, "rev-vdW-DF2": -0.03, "RPBE": -0.02}, "agreement": "The slab's 3 methods with dispersion agree on the sign, and span 0.02 eV."}], "notes": ["HSE06-D3(BJ)'s values are less sure, since the program warned of the state “C in the second atomic layer”, the state “C in the third atomic layer”, the state “C in the fourth atomic layer” and the state “C in the sixth atomic layer” (gap may close).", "In HSE06-D3(BJ) the atoms' moments differ much from r²SCAN+rVV10's in the state “C in the third atomic layer”, the state “C in the fourth atomic layer” and the state “C in the sixth atomic layer”."], "states": {"about": "All of these are r²SCAN+rVV10's, unless a key names another method. An atom's number is its place in the cell, and a bonded neighbour is any atom within about 1.3 times the sum of the covalent radii, which at a saddle can be a mere contact. Atoms' moments are Hirshfeld's. A slab's gap and edges are those of the whole thin slab at its k-points, surface states and underside included, so they aren't the material's own. Those points omit Γ, so they can overstate even the slab's gap, and serve only to compare states. The dipole is the whole cell's, and is positive where its positive end is on top.", "each": [{"state": "C in the top atomic layer", "formula": "In₅₄Sb₅₃CH₁₂", "forms_relaxed_by_dft": 1, "bonded_neighbours_Å": {"C4": "In7 2.18, In8 2.18, In16 2.21"}, "bader_charges_e": {"C4": -1.12}, "moments_muB": {"cell": 1.0, "C4": 0.7}, "gap_eV": {"r²SCAN+rVV10": 0.93, "HSE06-D3(BJ)": 1.26}, "band_edges_from_the_vacuum_eV": {"r²SCAN+rVV10": {"highest_filled": -4.8, "lowest_empty": -3.87}, "HSE06-D3(BJ)": {"highest_filled": -4.9, "lowest_empty": -3.64}}, "dipole_e_Å": 0.33, "positions_Å": "C4 2.31 4.94 25.11; In7 0.28 5.75 25.22; In8 4.33 5.75 25.22; In16 2.31 3.29 23.64"}, {"state": "C in the second atomic layer", "formula": "In₅₄Sb₅₃CH₁₂", "forms_relaxed_by_dft": 1, "bonded_neighbours_Å": {"C20": "In8 2.20, In32 2.24, In22 2.25, In23 2.25"}, "bader_charges_e": {"C20": -1.33}, "gap_eV": {"r²SCAN+rVV10": 0.01, "HSE06-D3(BJ)": 0.07}, "dipole_e_Å": -0.02, "positions_Å": "In8 4.62 6.47 24.82; C20 4.61 8.07 23.32; In22 2.78 9.36 23.51; In23 6.45 9.36 23.51; In32 4.61 6.78 21.49"}, {"state": "C in the third atomic layer", "formula": "In₅₄Sb₅₃CH₁₂", "forms_relaxed_by_dft": 1, "bonded_neighbours_Å": {"C28": "In40 2.23, In16 2.25, In31 2.26, In32 2.26"}, "bader_charges_e": {"C28": -1.31}, "gap_eV": {"r²SCAN+rVV10": 0.0, "HSE06-D3(BJ)": 0.06}, "dipole_e_Å": 0.09, "positions_Å": "In16 2.31 3.59 23.02; C28 2.31 4.83 21.14; In31 0.46 6.12 21.14; In32 4.16 6.12 21.14; In40 2.31 3.49 19.35"}, {"state": "C in the fourth atomic layer", "formula": "In₅₄Sb₅₃CH₁₂", "forms_relaxed_by_dft": 1, "bonded_neighbours_Å": {"C44": "In56 2.23, In32 2.24, In46 2.25, In47 2.25"}, "bader_charges_e": {"C44": -1.32}, "gap_eV": {"r²SCAN+rVV10": 0.0, "HSE06-D3(BJ)": 0.06}, "dipole_e_Å": 0.17, "positions_Å": "In32 4.62 6.75 20.65; C44 4.62 8.05 18.84; In46 2.77 9.35 18.88; In47 6.46 9.35 18.88; In56 4.61 6.75 17.02"}, {"state": "C in the sixth atomic layer", "formula": "In₅₄Sb₅₃CH₁₂", "forms_relaxed_by_dft": 1, "bonded_neighbours_Å": {"C68": "In56 2.24, In80 2.24, In70 2.25, In71 2.26"}, "bader_charges_e": {"C68": -1.31}, "gap_eV": {"r²SCAN+rVV10": 0.0, "HSE06-D3(BJ)": 0.06}, "dipole_e_Å": 0.34, "positions_Å": "In56 4.61 6.74 16.05; C68 4.61 8.04 14.23; In70 2.77 9.33 14.23; In71 6.46 9.33 14.23; In80 4.61 6.73 12.41"}]}, "run_times": ["r²SCAN+rVV10 relaxation in our DFT code, with the learned potential PET-MAD choosing the steps, 5 runs (120 atoms): 564 to 1,208 s each on 32 vCPUs (AMD EPYC, Intel Xeon).", "r²SCAN+rVV10 single point in our DFT code, with a search for lower electronic states, 5 runs (120 atoms): 228 to 1,160 s each on 32 vCPUs (AMD EPYC, Intel Xeon).", "rev-vdW-DF2 single point in our DFT code, with a search for lower electronic states, 5 runs (120 atoms): 160 to 363 s each on 32 vCPUs (AMD EPYC, Intel Xeon).", "RPBE single point in our DFT code, with a search for lower electronic states, 5 runs (120 atoms): 128 to 190 s each on 32 vCPUs (AMD EPYC).", "HSE06-D3(BJ) single point in our DFT code, with a search for lower electronic states, 5 runs (120 atoms): 45 to 57 s each on one H100."]}